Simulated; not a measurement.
{"formula": "LiCa4B3N6", "space_group": "Im-3m", "property": "Seebeck coefficient against doping and temperature", "of": {"carriers": "electrons"}, "method": {"name": "Boltzmann equation at a constant relaxation time, on r²SCAN's bands with spin–orbit coupling", "program": "The DFT code and BoltzTraP2 26.3.1", "known_error": "In our only tests with gaps over 1 eV in r²SCAN, on three oxides and TiCoSb, whose gaps reach 2.2 eV, it fell short of all 14 measured coefficients, typically by a third."}, "notes": ["BoltzTraP2 interpolated the bands from 51 k-points that symmetry leaves distinct, and misses further points near the edges by about 1 meV.", "Each mass is that of one parabolic band with as many electrons and the same conductivity or Seebeck coefficient.", "While one sign of carrier conducts, the coefficient depends on how the relaxation time changes with energy, and not on its length. The second set of values has scattering in proportion to the density of states, which in doped crystals missed measurements by more, nearly always falling short, and sometimes had the wrong sign.", "The highest power factor is sought among the dopings of 10¹⁷ to 10²¹ per cm³ that give the coefficient the carriers' own sign, and leave the Fermi level within 0.5 eV of the gap.", "Doping only moves the Fermi level in the static crystal's bands, which is crude at 10²¹ per cm³. Phonon drag and polarons are left out, and whether the crystal can be so doped or so heated isn't calculated.", "The remaining notes are on the crystal's structure and ground state.", "The gap in r²SCAN is typically 20 to 30% too narrow, by our tests."], "caution": "Some of these results are doubtful; see the notes after them.", "values": {"net_doping_per_cm3": [1e+18, 1e+19, 1e+20, 1e+21], "seebeck_coefficient_microvolt_per_K": {"300 K": [-383, -194, -60, null], "600 K": [-474, -279, -111, null], "900 K": [-528, -332, -152, null]}, "seebeck_coefficient_with_scattering_by_density_of_states_microvolt_per_K": {"300 K": [-332, -151, -35, null], "600 K": [-422, -229, -71, null], "900 K": [-474, -278, -104, null]}, "conductivity_over_relaxation_time_1e18_per_ohm_m_s": {"300 K": [0.065, 0.64, 5.9, null], "600 K": [0.062, 0.61, 5.7, null], "900 K": [0.059, 0.58, 5.5, null]}, "fermi_level_above_the_conduction_band_bottom_eV": {"300 K": [-0.05, 0.02, 0.17, null], "600 K": [-0.15, -0.03, 0.16, null], "900 K": [-0.28, -0.1, 0.13, null]}, "conductivity_mass_in_electron_masses": {"300 K": [0.44, 0.44, 0.48, null], "600 K": [0.46, 0.46, 0.49, null], "900 K": [0.48, 0.48, 0.51, null]}, "seebeck_mass_in_electron_masses": {"300 K": [0.42, 0.42, 0.44, null], "600 K": [0.43, 0.43, 0.44, null], "900 K": [0.44, 0.44, 0.45, null]}, "highest_power_factor_over_relaxation_time_1e10_W_per_m_K2_s": {"300 K": 2.6, "600 K": 7.2, "900 K": 13}, "doping_at_that_power_factor_per_cm3": {"300 K": 2e+19, "600 K": 7e+19, "900 K": 1e+20}, "seebeck_coefficient_at_that_power_factor_microvolt_per_K": {"300 K": -134, "600 K": -135, "900 K": -139}, "gap_of_these_bands_eV": 2.73}, "structure": {"cell": {"a": 7.085}, "sites": [["Li", "2a", 0, 0, 0], ["Ca", "8c", 0.25, 0.25, 0.25], ["B", "6b", 0, 0.5, 0.5], ["N", "12e", 0.312, 0, 0]], "relaxed_in": "r²SCAN", "starting_structure": "a measured one from the Crystallography Open Database"}, "ground_state": {"method": "r²SCAN", "program": "dft", "energy_above_hull_meV_per_atom": 0, "magnetic_order": "none"}, "notes_on_the_results": {"notes": ["The bands have a gap of 2.73 eV, against a gap of 2.73 eV without spin–orbit coupling.", "Within 0.3 eV of their bottom, the conduction bands have minima at Γ (one valley).", "A null Seebeck coefficient at one doping is where the Fermi level would lie over 0.5 eV beyond the gap, which wasn't calculated."]}, "run_times": {"this_property": ["r²SCAN+SOC single point with band energies, 3 runs (14 atoms, 4×4×4 k-mesh): from 8 s (bands at 16 k-points) to 31 s (bands at 59 k-points) on 16 vCPUs (Intel Xeon), summing to 50 s.", "BoltzTraP2, band interpolation and Boltzmann transport (14 atoms, 9 bands, 51 irreducible k-points): 4 s on 4 vCPUs (AMD EPYC).", "BoltzTraP2, band interpolation and search for valleys (14 atoms, 9 bands, 51 irreducible k-points): 2 s on 4 vCPUs (AMD EPYC).", "Together these used 14 vCPU-minutes."]}}